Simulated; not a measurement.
{"formula": "Co2Pt", "space_group": "I4_1/amd", "property": "band gap", "method": {"name": "HSE06, without phonons or spin–orbit coupling", "program": "dft", "known_error": "In our tests HSE06 closed several narrow gaps, of up to 0.3 eV, and an optical one of 0.75 eV. A zero can also be false where the real crystal has a lower symmetry."}, "notes": ["The remaining notes are on the crystal's structure and ground state.", "r²SCAN puts the magnetic metals Cr, Fe and Co too low in energy beside many of their compounds, so one that has been made can seem unstable, most of all where that element is among its competing phases.", "r²SCAN can give a metal moments that are too large, or that the real one lacks, and can choose the wrong order."], "values": {"band_gap_eV": 0.0}, "structure": {"origin_choice": 2, "cell": {"a": 3.725, "c": 21.702}, "sites": [["Co", "8e", 0, 0.25, 0.1252], ["Co", "8e", 0, 0.25, 0.297], ["Pt", "8e", 0, 0.25, 0.7939]], "relaxed_in": "r²SCAN", "starting_structure": "a calculated one from the Alexandria database"}, "ground_state": {"method": "r²SCAN", "program": "dft", "energy_above_hull_meV_per_atom": 29, "band_gap_eV": 0.0, "band_gap_with_spin_orbit_eV": 0.0, "magnetic_order": "ferromagnetic"}, "notes_on_the_results": {"notes": ["Neither spin has a gap at the Fermi level in HSE06."]}, "run_times": {"this_property": ["HSE06 single point with band energies (12 atoms, 147 k-points, bands at 9 k-points, spin-polarised): 2.0 min on 16 vCPUs (AMD EPYC).", "HSE06 single point (12 atoms, 147 k-points, spin-polarised): 53 s on 16 vCPUs (AMD EPYC).", "Together these used 47 vCPU-minutes."]}}